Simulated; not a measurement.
{"formula": "Tl3LaTm2Se6", "space_group": "C2/m", "property": "refractive index and optical absorption", "method": {"name": "r²SCAN+rVV10 by independent particles, moved to HSE06's gap, without excitons, local fields, phonons or spin–orbit coupling", "program": "our DFT code", "known_error": "We have no test with 4f electrons held in the core, and in our tests on 54 other crystals with direct gaps over 1.2 eV, it missed the refractive index measured below the gap by 3% on average."}, "notes": ["If p, d or f levels of Tl form a band edge, spin–orbit coupling mixes them, which can brighten a weak or forbidden transition, though not one that parity forbids, and can shrink the spread between polarisations. The 4f electrons of Tm are held in the core, so every transition from or to them is missing, and the real crystal can absorb light below these onsets. r²SCAN+rVV10 misplaces the f levels of La, so the transitions from or to them are unreliable.", "The onsets share the error of HSE06's gap. In our tests on six semiconductors with 4f electrons in the core, HSE06's gap was narrower than the measured one, mostly an edge of absorption, by 0.35 eV on average and by up to 0.6.", "Coordinates of k are in the reciprocal axes of the conventional cell.", "The remaining notes are on the crystal's structure and ground state.", "Tm is calculated as trivalent, with its 4f electrons held in the core, so their moment and levels are left out. Its PAW file is pslibrary's, regenerated with an added f projector that was set by agreement with VASP.", "Tm's empty 4f level may really lie below the conduction band, and narrow the gap.", "The gap in r²SCAN+rVV10 is typically 20 to 30% too narrow, by our tests.", "The ground state's values with spin–orbit coupling are our DFT code's without it, plus the changes that VASP finds in r²SCAN, since our DFT code can't add it with our PAW files that hold 4f electrons in the core."], "caution": "Some of these results are doubtful; see the notes after them.", "values": {"refractive_index_at_long_wavelengths": 2.73, "electronic_permittivity": 7.44, "refractive_index_at_589_nm": 2.99, "refractive_index_at_589_nm_by_polarisation": {"along a": 2.95, "along b": 2.95, "perpendicular to the ab plane": 3.07}, "birefringence_at_long_wavelengths": 0.083, "birefringence_at_589_nm": 0.121, "abbe_number": null, "onset_of_direct_absorption_at_1_per_μm_eV": 2.83, "onset_above_band_gap_eV": 1.03, "onset_of_direct_absorption_at_10_per_μm_eV": 3.33, "direct_absorption_at_589_nm_per_μm": 0.069, "efficiency_of_an_ideal_solar_cell_0.5_μm_thick_by_direct_absorption_percent": 5.6}, "structure": {"cell": {"a": 7.243, "b": 12.53, "c": 8.037, "beta": 107.45}, "sites": [["Tl", "2a", 0, 0, 0], ["Tl", "4g", 0, 0.3374, 0], ["La", "2d", 0, 0.5, 0.5], ["Tm", "4h", 0, 0.167, 0.5], ["Se", "4i", 0.2177, 0, 0.7035], ["Se", "8j", 0.2443, 0.325, 0.708]], "relaxed_in": "r²SCAN+rVV10", "starting_structure": "a calculated one from the Alexandria database"}, "ground_state": {"method": "r²SCAN+rVV10", "program": "our DFT code", "energy_above_hull_meV_per_atom": 8, "magnetic_order_without_4f_moments": "none"}, "notes_on_the_results": {"notes": ["Every transition is moved up by 0.24 eV, which makes the least direct gap 2.08 eV, as in HSE06. The band gap in HSE06 is 1.80 eV, and without phonons nothing is absorbed between the two.", "The transition across r²SCAN+rVV10's least direct gap, at the zone-boundary point k = (0, 0, 0.5), is weak: its Kane energy 2|p|²/m is 0.37 eV, as a mean over polarisations. The first transition at that point whose mean Kane energy is 1 eV or more lies 1.10 eV higher.", "Direct absorption that is under 1 per μm, but can still matter in a thick piece, begins at the least direct gap of 2.08 eV.", "Some polarisation reaches 1 per μm at 2.80 eV, and at 2.89 eV all of them do, a spread of 0.09 eV. The first polarisation lies at 28° from c and the last along b, 90° apart.", "Up to 9 eV, the mean ε₂, smoothed by 0.1 eV, has peaks of 15 at 4.1 eV and 3.3 at 7.9 eV.", "Light of 589 nm lies above the direct gap, so the index there is the real part of a complex one, which we haven't tested and which can change fast with the wavelength. The mean index rises by 0.2439 from 656 to 486 nm, for an Abbe number of 8.2, which doesn't count, since the crystal absorbs at or near those wavelengths.", "Sunlight (AM1.5G) offers 19.6 mA/cm² above the band gap of 1.80 eV, of which a film 500 nm thick on a mirror, with no reflection at its front, absorbs 4.2 by direct transitions. With only the radiative loss of a perfect absorber with that gap, a film's efficiency would be 5.6%.", "Spin–orbit coupling, which is left out, narrows the least direct gap by an estimated 0.14 eV, and may move the onsets by as much."]}, "run_times": {"this_property": ["Our DFT code, HSE06 single point with band energies (12 atoms, 30 k-points, bands at 7 k-points): 4.1 min on 16 vCPUs (Intel Xeon).", "Our DFT code, r²SCAN+rVV10 single point with independent-particle optics (12 atoms, 48 k-points, 168 bands, k·p interpolation between the k-points): 2.9 min on 4 vCPUs (Intel Xeon).", "Our DFT code, r²SCAN+rVV10 single point with independent-particle optics (12 atoms, 48 k-points, 1 k-point for the optics, 45 empty bands): 53 s on 4 vCPUs (Intel Xeon).", "Together these used 81 vCPU-minutes."]}}